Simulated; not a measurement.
{"formula": "MgSnN2", "space_group": "Pna2_1", "property": "elastic stiffness", "method": {"name": "r²SCAN, from the stresses under strains of about 1% with the atoms relaxed, at 0 K", "program": "dft", "known_error": "In our tests of r²SCAN on semiconductors and insulators without moments, the bulk modulus was typically 6% from the measured one (167 crystals), and the shear modulus 4%, mostly too high (57)."}, "notes": ["The constants are the independent ones, in Voigt's notation, with x along a and y in the plane of a and b.", "The first three moduli are a polycrystal's, as Hill's means of Reuss's and Voigt's bounds, and they give the sound speeds and the Debye temperature. The hydrostatic bulk modulus is a single crystal's, in the limit of zero pressure. The minimum conductivity is Cahill's estimate of what vibrations alone would carry in the same solid fully disordered, at high temperature, and isn't the crystal's.", "An elastically stable crystal can still have unstable vibrations.", "The values leave out spin–orbit coupling.", "The remaining notes are on the crystal's structure and ground state.", "The gap in r²SCAN is typically 20 to 30% too narrow, by our tests."], "values": {"bulk_modulus_GPa": 133, "shear_modulus_GPa": 66.5, "young_modulus_GPa": 171, "poisson_ratio": 0.29, "elastically_stable": true, "elastic_constants_GPa": {"C11": 235, "C12": 99.9, "C13": 79.7, "C22": 221, "C23": 80.8, "C33": 220, "C44": 65.4, "C55": 60.8, "C66": 69.0}, "density_g_per_cm3": 5.1, "hydrostatic_bulk_modulus_GPa": 133, "bulk_modulus_bounds_GPa": [133, 133], "shear_modulus_bounds_GPa": [66.3, 66.8], "universal_anisotropy_index": 0.03, "bulk_over_shear_modulus": 2.0, "young_moduli_along_x_y_z_GPa": [180, 167, 181], "linear_compressibilities_along_x_y_z_per_TPa": [2.24, 2.48, 2.82], "longitudinal_sound_speed_km_per_s": 6.59, "transverse_sound_speed_km_per_s": 3.61, "mean_sound_speed_km_per_s": 4.03, "debye_temperature_K": 498, "minimum_lattice_thermal_conductivity_W_per_m_K": 1.3}, "structure": {"cell": {"a": 5.913, "b": 6.878, "c": 5.477}, "sites": [["Mg", "4a", 0.0831, 0.1245, 0], ["Sn", "4a", 0.0834, 0.6257, 0.0029], ["N", "4a", 0.0788, 0.622, 0.3821], ["N", "4a", 0.0852, 0.1276, 0.3844]], "relaxed_in": "r²SCAN", "starting_structure": "a calculated one from the Materials Project"}, "ground_state": {"method": "r²SCAN", "program": "dft", "energy_above_hull_meV_per_atom": 0, "magnetic_order": "none"}, "run_times": {"this_property": ["r²SCAN relaxation in a fixed cell for the elastic constants, 6 runs (16 atoms, 96 k-points): from 29 s (4 steps) to 39 s (5 steps) on 16 vCPUs (AMD EPYC), summing to 3.6 min."]}}